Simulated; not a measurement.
{"formula": "Zr4TiRu5", "space_group": "P4/mmm", "property": "Mössbauer parameters", "of": {"nucleus": "99Ru"}, "method": {"name": "r²SCAN", "program": "dft", "known_error": "In our tests its isomer shifts missed 11 measured ones by 0.06 mm/s on average, of a range of 1.9."}, "notes": ["The parameters are for atoms at rest. Velocities are for the γ ray of 89.4 keV. The coupling is eQVzz, for the excited level's tabulated quadrupole moment Q of +231 mb (Stone, IAEA, INDC(NDS)-0833, 2021). A site's number counts its element's sites in the structure's order.", "The isomer shift is against Ru metal, from the density at the nucleus by a straight line that is fitted to the measured shifts of 11 sites. Four of those are complex ions, which we calculated in salts of our own choice. We haven't compared this nucleus's calculated couplings with measured ones."], "structure": {"cell": {"a": 3.222, "c": 16.118}, "sites": [["Zr", "2g", 0, 0, 0.1946], ["Zr", "2g", 0, 0, 0.3982], ["Ti", "1a", 0, 0, 0], ["Ru", "1d", 0.5, 0.5, 0.5], ["Ru", "2h", 0.5, 0.5, 0.0924], ["Ru", "2h", 0.5, 0.5, 0.2964]], "relaxed_in": "r²SCAN", "starting_structure": "a calculated one from the Alexandria database"}, "values": {"sites": {"Ru1": {"isomer_shift_mm_per_s": -0.02, "quadrupole_coupling_mm_per_s": 0.14, "Vzz_1e21_V_per_m2": 1.85, "asymmetry": 0, "Vzz_axis": "along c"}, "Ru2": {"isomer_shift_mm_per_s": -0.05, "quadrupole_coupling_mm_per_s": -0.18, "Vzz_1e21_V_per_m2": -2.26, "asymmetry": 0, "Vzz_axis": "along c (towards a neighbouring Ru)"}, "Ru3": {"isomer_shift_mm_per_s": -0.02, "quadrupole_coupling_mm_per_s": 0.13, "Vzz_1e21_V_per_m2": 1.73, "asymmetry": 0, "Vzz_axis": "along c"}}, "mean_isomer_shift_mm_per_s": -0.04}, "ground_state": {"method": "r²SCAN", "program": "dft", "energy_above_hull_meV_per_atom": 26, "magnetic_order": "none"}, "notes_on_the_results": {"notes": ["At Ru1, a coarser mesh of k-points changes the quadrupole coupling by 0.01 mm/s.", "By Löwdin's projections, Ru1's d orbitals hold 7.43 electrons, and dxy + dx²−y² − (dxz + dyz)/2 − dz² is +0.01, with z along the axis of Vzz; Ru2's d orbitals hold 7.43 electrons, and dxy + dx²−y² − (dxz + dyz)/2 − dz² is −0.03, with z along the axis of Vzz; Ru3's d orbitals hold 7.43 electrons, and dxy + dx²−y² − (dxz + dyz)/2 − dz² is +0.01, with z along the axis of Vzz. These counts move charge from anions to cations, so they compare only between sites with like neighbours, and to about 0.03 electron. A positive imbalance makes Vzz more positive, but uneven p orbitals, which aren't counted, often outweigh it."]}, "run_times": {"this_property": ["r²SCAN single point with electric field gradients, 2 runs (10 atoms): 13 s (1,176 k-points) and 17 s (2,352 k-points) on 16 vCPUs (AMD EPYC).", "r²SCAN single point (10 atoms, 512 k-points): 23 s on 4 vCPUs (AMD EPYC).", "Together these used 9.5 vCPU-minutes."]}}